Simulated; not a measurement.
{"formula": "PtCrO4", "space_group": "I4_1md", "property": "magnetocrystalline anisotropy and orbital moments", "method": {"name": "r²SCAN with spin–orbit coupling, by second variation with a local stand-in for r²SCAN's exchange–correlation kernel in the spins' response", "program": "dft", "known_error": "On 20 ferromagnetic metals in our tests, given their measured structures and orders, it had the measured easy direction for 15 and the anisotropy constant within a factor of two for 10, but another order can reverse its sign."}, "notes": ["The finest k-mesh has 2,744 points, with 77 empty bands and a smearing of 0.1 eV.", "An element's sites are numbered as they come in the structure.", "The remaining notes are on the crystal's structure and ground state.", "Without a U, r²SCAN can turn an insulating oxide or halide with moments into a metal.", "r²SCAN can give a metal moments that are too large, or that the real one lacks, and can choose the wrong order."], "values": {"anisotropy_constant_MJ_per_m3": null}, "structure": {"cell": {"a": 6.335, "c": 6.086}, "sites": [["Pt", "4a", 0, 0, 0], ["Cr", "4a", 0, 0, 0.4927], ["O", "8b", 0, 0.3031, 0.5043], ["O", "8b", 0, 0.3096, 0.99]], "relaxed_in": "r²SCAN", "starting_structure": "a calculated one, made by putting other elements into a structure from the Materials Project or the Crystallography Open Database and relaxing it with the learned potential PET-OMat"}, "ground_state": {"method": "r²SCAN", "program": "dft", "energy_above_hull_meV_per_atom": 0, "magnetic_order": "ferromagnetic"}, "notes_on_the_results": {"notes": ["None of the figures below is given as a value, since it is an oxide or a halide that comes out as a metal, which is often false and then spoils the anisotropy.", "Spin–orbit coupling is added to the collinear state by second variation. In r²SCAN the spin moments within atomic spheres are Pt −0.08, Cr 1.94, O1 −0.09, O2 −0.04 μB. The net spin moment gives μ₀M = 0.38 T.", "The spins come out lying in the plane at right angles to c. Along c they cost 1.31 meV per magnetic atom more, so K = −3.43 MJ/m³, to within about 0.06 from the k-points and their smearing.", "Orbital moments within atomic spheres, in second variation, with the spins along c and then along a, and positive where parallel to the atom's spin: Pt 0.011 and 0.023; Cr −0.033 and −0.039; O1 0.003 and 0.003; O2 0.006 and 0.004 μB."]}, "run_times": {"this_property": ["r²SCAN single point with force-theorem magnetic anisotropy, 2 runs (12 atoms, 7×7×7 k-mesh, spin-polarised): 32 s and 96 s (14×14×14 k-mesh for the non-self-consistent bands) on 16 vCPUs (AMD EPYC).", "pymatgen, Ewald sums of magnetic dipoles: 2 s on 4 vCPUs (AMD EPYC).", "Together these used 34 vCPU-minutes."]}}